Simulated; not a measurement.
{"formula": "Sr2Ag3Sn", "space_group": "Cm", "property": "Mössbauer parameters", "of": {"nucleus": "119Sn"}, "method": {"name": "r²SCAN", "program": "dft", "known_error": "In our tests its isomer shifts missed 27 measured ones by 0.12 mm/s on average, and its splittings were typically a quarter off, and too large for tin(II)."}, "notes": ["The parameters are for atoms at rest. Velocities are for the γ ray of 23.87 keV. The splitting has the sign of eQVzz, for the excited level's tabulated quadrupole moment Q of −132 mb (Stone, IAEA, INDC(NDS)-0833, 2021).", "The isomer shift is against CaSnO₃ or SnO₂, from the density at the nucleus by a straight line that is fitted to the measured shifts of 27 sites. How well it ranks similar crystals hasn't been tested.", "Spin–orbit coupling is left out, which can move the gradients at and beside Sn. In our tests it moved some heavy elements' by next to nothing, and Bi's in Bi₂Se₃ by over half."], "values": {"sites": {"Sn": {"isomer_shift_mm_per_s": 1.91, "quadrupole_splitting_mm_per_s": -0.57, "Vzz_1e21_V_per_m2": 6.81, "asymmetry": 0.13, "Vzz_axis": "at 67° to its shortest bond (to Ag)"}}}, "structure": {"cell": {"a": 11.252, "b": 4.892, "c": 7.937, "beta": 133.08}, "sites": [["Sr", "2a", 0, 0, 0], ["Sr", "2a", 0.0974, 0, 0.5992], ["Ag", "2a", 0.3809, 0, 0.1815], ["Ag", "2a", 0.3846, 0, 0.5771], ["Ag", "2a", 0.708, 0, 0.0259], ["Sn", "2a", 0.7179, 0, 0.4107]], "relaxed_in": "r²SCAN", "starting_structure": "a calculated one from the Alexandria database"}, "ground_state": {"method": "r²SCAN", "program": "dft", "energy_above_hull_meV_per_atom": 31, "magnetic_order": "none"}, "notes_on_the_results": {"notes": ["By Löwdin's projections, Sn's valence shell holds 1.41 s and 3.37 p electrons, of which the p orbital along the axis of Vzz holds 1.08 electrons, and the two across it 1.14 each on average. These counts move charge from anions to cations, so they compare only between sites with like neighbours, and to about 0.03 electron. In our tests an imbalance of under 0.2 electron followed the gradient poorly. In a few test crystals an s electron was worth about +3.6 mm/s of shift, and a p electron −0.4."]}, "run_times": {"this_property": ["r²SCAN single point with electric field gradients, 2 runs (6 atoms): 20 s (1,215 k-points) and 33 s (2,592 k-points) on 16 vCPUs (AMD EPYC).", "r²SCAN single point (6 atoms, 576 k-points): 57 s on 4 vCPUs (AMD EPYC).", "Together these used 18 vCPU-minutes."]}}